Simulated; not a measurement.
{"formula": "Co2Ni8Ge", "space_group": "C2/m", "property": "electric field gradients and quadrupole couplings", "method": {"name": "r²SCAN", "program": "our DFT code", "known_error": "In our tests on 74 crystals, none a known magnet or with a U, 83 quadrupole couplings lay typically 10% from the measured ones, but small ones can be far off, and in four salts with nearly degenerate d orbitals Fe's Mössbauer splittings were mostly 1.6 to 3 times too large."}, "notes": ["The gradients are for atoms at rest. Vzz is the tensor's principal value of largest size. A coupling is the size of eQVzz/h, for the isotope's tabulated quadrupole moment Q (Stone, IAEA, INDC(NDS)-0833, 2021). A site's number counts its element's sites in the structure's order.", "The gradient at Ni1, Ni2, Ni3 and Ni4 is less sure than the known error says. In our repeats of gradients over 0.3 × 10²¹ V/m² that passed our other checks, our DFT code's and VASP's sizes differed by over a quarter at 17 of 48 sites of Ni and 12 of 44 of Ir, against 4% of all others.", "The gradients are those of the magnetic state, whose order, uneven filling of the orbitals or slight distortion can give a site a gradient or an asymmetry that the structure's symmetry forbids. Where it makes a site's atoms differ, the largest is given. An NQR line leaves out the hyperfine field of that order, which would split it.", "The remaining notes are on the crystal's structure and ground state.", "r²SCAN puts the magnetic metals Cr, Fe and Co too low in energy beside many of their compounds, so one that has been made can seem unstable, most of all where that element is among its competing phases.", "r²SCAN can give a metal moments that are too large, or that the real one lacks, and can choose the wrong order."], "caution": "Some of these results are doubtful; see the notes after them.", "structure": {"cell": {"a": 12.67, "b": 3.524, "c": 5.469, "beta": 103.96}, "sites": [["Co", "4i", 0.2728, 0, 0.3675], ["Ni", "4i", 0.0912, 0, 0.4535], ["Ni", "4i", 0.1835, 0, 0.9105], ["Ni", "4i", 0.3617, 0, 0.8138], ["Ni", "4i", 0.4522, 0, 0.2747], ["Ge", "2a", 0, 0, 0]], "relaxed_in": "r²SCAN", "starting_structure": "a calculated one from the Alexandria database"}, "values": {"sites": {"Co": {"Vzz_1e21_V_per_m2": 1.67, "asymmetry": 0.27, "Vzz_axis": "at 42° to its shortest bond (to Ni)", "isotope": "59Co", "quadrupole_coupling_size_MHz": 16.9, "highest_NQR_line_MHz": 3.6}, "Ni1": {"Vzz_1e21_V_per_m2": -1.72, "asymmetry": 0.81, "isotope": "61Ni", "quadrupole_coupling_size_MHz": 6.74, "highest_NQR_line_MHz": 3.72}, "Ni2": {"Vzz_1e21_V_per_m2": -0.66, "asymmetry": 0.97, "isotope": "61Ni", "quadrupole_coupling_size_MHz": 2.6, "highest_NQR_line_MHz": 1.49}, "Ni3": {"Vzz_1e21_V_per_m2": 1.5, "asymmetry": 0.56, "isotope": "61Ni", "quadrupole_coupling_size_MHz": 5.87, "highest_NQR_line_MHz": 3.08}, "Ni4": {"Vzz_1e21_V_per_m2": -1.24, "asymmetry": 0.05, "isotope": "61Ni", "quadrupole_coupling_size_MHz": 4.86, "highest_NQR_line_MHz": 2.43}, "Ge": {"Vzz_1e21_V_per_m2": -0.75, "asymmetry": 0.01, "isotope": "73Ge", "quadrupole_coupling_size_MHz": 3.54, "highest_NQR_line_MHz": 0.59}}}, "ground_state": {"method": "r²SCAN", "program": "our DFT code", "energy_above_hull_meV_per_atom": 41, "magnetic_order": "ferromagnetic"}, "notes_on_the_results": {"notes": ["By Löwdin's projections, Co's d orbitals hold 7.70 electrons, and dxy + dx²−y² − (dxz + dyz)/2 − dz² is +0.06, with z along the axis of Vzz. These counts move charge from anions to cations, so they compare only between sites with like neighbours, and to about 0.03 electron. A positive imbalance makes Vzz more positive, but uneven p orbitals, which aren't counted, often outweigh it.", "At Ni1, Ni2, Ni3, Ni4 and Ge, a coarser mesh of k-points may change the gradient by up to a quarter, or by 0.04 × 10²¹ V/m² where it is small.", "Where the asymmetry is near 1, Vzz's sign and axis say little."]}, "run_times": {"this_property": ["Our DFT code, r²SCAN single point with electric field gradients, 2 runs (11 atoms, spin-polarised): 78 s (800 k-points) and 5.1 min (1,764 k-points) on 16 vCPUs.", "Our DFT code, r²SCAN single point (11 atoms, 800 k-points, spin-polarised): 2.0 min on 16 vCPUs (AMD EPYC).", "Together these used 2.2 vCPU-hours."]}}